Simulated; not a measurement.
{"formula": "BaCeBeSe4", "space_group": "P2_1/m", "property": "plasma frequency and Fermi velocity", "method": {"name": "r²SCAN+rVV10", "program": "The DFT code and BoltzTraP2 26.3.1", "known_error": "In our tests on 28 metals, its plasma frequencies missed the measured ones by 13% in the median and were mostly too high, most of all in the magnets Fe and FeSn, at 1.7 and 2.6 times the measured."}, "notes": ["BoltzTraP2 interpolated the bands from 9088 irreducible k-points. The sums over the Fermi surface are at 300 K, without spin–orbit coupling. The plasma frequency is Drude's, unscreened. All electrons are taken to have one mean free path λ, which isn't calculated. Correlations that make electrons heavier are left out.", "These are the figures of the magnetic order that is given, and can change much with that order.", "Where Ce's 4f states lie at the Fermi level, their correlation can make the real velocity and plasma frequency far lower.", "The remaining notes are on the crystal's structure and ground state.", "r²SCAN leaves the 4f electron of trivalent Ce at the Fermi level, which can make an insulator a metal. A partly filled 4f shell has several states in r²SCAN, and a calculation can end in one that is up to 0.1 eV per atom above the lowest.", "r²SCAN+rVV10 can give a metal moments that are too large, or that the real one lacks, and can choose the wrong order."], "caution": "Some of these results are doubtful; see the notes after them.", "structure": {"cell": {"a": 6.997, "b": 6.077, "c": 8.894, "beta": 107}, "sites": [["Ba", "2e", 0.2274, 0.25, 0.4335], ["Ce", "2e", 0.2461, 0.25, 0.9437], ["Be", "2e", 0.743, 0.25, 0.8175], ["Se", "2e", 0.922, 0.25, 0.649], ["Se", "2e", 0.9022, 0.25, 0.0723], ["Se", "4f", 0.4954, 0.504, 0.7657]], "relaxed_in": "r²SCAN+rVV10", "starting_structure": "a calculated one from the Alexandria database"}, "values": {"plasma_frequency_eV": 2.81, "rms_fermi_velocity_1e5_m_per_s": 3.94, "resistivity_times_mean_free_path_1e-16_ohm_m2": 51.3, "lowest_plasma_frequency_eV": 0.16, "highest_plasma_frequency_eV": 4.86, "resistivity_times_mean_free_path_along_best_axis_1e-16_ohm_m2": 17.3, "resistivity_times_mean_free_path_along_worst_axis_1e-16_ohm_m2": null, "spin_polarisation_of_current_percent": -25}, "ground_state": {"method": "r²SCAN+rVV10", "program": "dft", "energy_above_hull_meV_per_atom": 19, "magnetic_order": "ferromagnetic"}, "notes_on_the_results": {"notes": ["The plasma frequency is 4.86 eV along b, 0.18 at 7° from a and 0.16 at 7° from the normal to the ab plane, with a root mean square of 2.81.", "The resistivity times λ is 17.3 × 10⁻¹⁶ Ω m² along b, 2100 at 9° from a and 2900 at 9° from the normal to the ab plane, with a harmonic mean of 51.3. A product of over 999 isn't given as a value, since it is only rough, and the k-mesh's noise can make it far too low.", "The mean plasma frequency is 1.72 eV for the majority spin and 2.22 eV for the minority spin, which add in squares. In these sums the two spins have 0.47 and 0.04 states per eV and atom, with root-mean-square velocities of 2.50 and 11.6 × 10⁵ m/s. With one relaxation time, the current's spin polarisation is 25%, in favour of the minority spin.", "A plasma frequency under 0.2 eV may be mostly the k-mesh's noise.", "Its free electrons move almost only along one direction. Such a metal often opens a gap by a Peierls distortion, which needs a larger cell or less symmetry than the relaxation allows."]}, "run_times": {"this_property": ["r²SCAN+rVV10 single point with band energies, 27 runs (14 atoms, 252 k-points, spin-polarised): from 77 s (bands at 63 k-points) to 4.6 min (bands at 320 k-points) on 16 vCPUs (Intel Xeon), summing to 72 min.", "BoltzTraP2, band interpolation and Boltzmann transport, 4 runs (14 atoms, 6 bands): from 3 s (63 irreducible k-points) to 7 s (1,208 irreducible k-points) on 4 vCPUs (Intel Xeon), summing to 16 s.", "BoltzTraP2, band interpolation and Boltzmann transport, 2 runs (14 atoms, 6 bands): 26 s (3,245 irreducible k-points) and 3.9 min (9,088 irreducible k-points) on 32 vCPUs.", "Together these used 22 vCPU-hours."]}}